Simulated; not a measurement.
{"formula": "Sr2Pd5As3", "space_group": "Ibam", "property": "relaxed structure and formation energy", "method": {"name": "r²SCAN", "program": "dft", "known_error": "On compounds other than oxides and halides in our tests, it missed measured formation enthalpies by 0.06 eV per atom and volumes by 1.6% on average. Its competing phases and elements may have used any of our builds. Put on one zero, their energies agreed within 0.13 meV per atom in nine of ten, but about one magnetic run in fifty ended in another state."}, "notes": ["A learned potential took the relaxation's first steps, and DFT finished it. No distortion of lower symmetry was looked for, except any that an order of spins or orbitals brings, so the crystal may be unstable against one.", "The hull is built from a list of measured and predicted phases of these elements, in the same method. Most of those were relaxed by a learned potential and then loosely by DFT, which in a few left the potential's cell as it was.", "In our tests the cohesive energies of 22 transition metals missed by 0.4 eV per atom on average, and a compound carries its elements' errors in proportion.", "The states at the Fermi level are averaged over about 0.1 eV.", "A label such as Pd1 counts that element's sites, in the structure's order.", "The formation energy is relative to fcc Sr (ferromagnetic in r²SCAN, unlike the real metal; the moments lower that metal by about 8 meV per Sr atom), fcc Pd (ferromagnetic in r²SCAN, unlike the real metal; the moments lower that metal by about 10 meV per Pd atom) and black As (not its usual form).", "Our list of phases has no other structure of this formula, so none was compared."], "structure": {"cell": {"a": 9.996, "b": 12.527, "c": 6.389}, "sites": [["Sr", "8j", 0.2449, 0.3728, 0], ["Pd", "4a", 0, 0, 0.25], ["Pd", "8g", 0, 0.2262, 0.25], ["Pd", "8j", 0.1191, 0.6179, 0], ["As", "4b", 0.5, 0, 0.25], ["As", "8j", 0.1339, 0.1222, 0]], "relaxed_in": "r²SCAN", "before_relaxation": {"source": "a calculated one from the Alexandria database", "space_group": "Ibam", "cell": {"a": 10.079, "b": 12.698, "c": 6.409}, "sites": [["Sr", "8j", 0.2437, 0.3721, 0], ["Pd", "4a", 0, 0, 0.25], ["Pd", "8g", 0, 0.2256, 0.25], ["Pd", "8j", 0.1184, 0.6188, 0], ["As", "4b", 0.5, 0, 0.25], ["As", "8j", 0.134, 0.1208, 0]]}}, "values": {"formation_energy_eV_per_atom": -0.776, "energy_above_hull_meV_per_atom": 50, "cohesive_energy_eV_per_atom": 4.05, "band_gap_eV": 0.0, "states_at_fermi_level_per_eV_per_atom": 0.58, "unenhanced_sommerfeld_coefficient_mJ_per_K2_per_mol_of_atoms": 1.36, "density_g_per_cm3": 7.74, "volume_Å3_per_atom": 20.0, "magnetic_order": "none", "dimensions_of_bonding": 3, "is_polar": false, "nearest_neighbours_Å": {"Pd–As": 2.46, "Sr–Pd": 3.25}, "neighbours": {"Sr": "11 Pd at 3.25 to 3.64 Å and 6 As (3 at 3.33, 1 at 3.35 and 2 at 3.42 Å) [1 more As at 3.89 Å]", "Pd1": "4 As at 2.59 Å, 4 Pd (2 at 2.83 and 2 at 3.19 Å) and 4 Sr at 3.40 Å [PdAs₄ tetrahedron, angles 104 to 118°]", "Pd2": "2 As at 2.46 Å (116° apart), 3 Pd (2 at 2.79 and 1 at 2.83 Å) and 4 Sr (2 at 3.25 and 2 at 3.45 Å) [2 more Pd at 3.19 Å]", "Pd3": "3 As (1 at 2.47 and 2 at 2.48 Å), 2 Pd at 2.79 Å and 5 Sr at 3.32 to 3.64 Å", "As1": "4 Pd at 2.48 Å and 4 Sr at 3.33 Å", "As2": "5 Pd (2 at 2.46, 1 at 2.47 and 2 at 2.59 Å) and 4 Sr (1 at 3.33, 1 at 3.35 and 2 at 3.42 Å)"}, "lowest_mixture_of_other_formulas": [{"formula": "Sr2Pd4As3", "space_group": "I-4m2", "share_of_atoms": 0.45, "formation_energy_eV_per_atom": -0.89, "structure_is_from": "our own calculations"}, {"formula": "SrPd3As2", "space_group": "C2/m", "share_of_atoms": 0.3, "formation_energy_eV_per_atom": -0.784, "structure_is_from": "Alexandria"}, {"formula": "SrPd3As", "space_group": "I4_1md", "share_of_atoms": 0.25, "formation_energy_eV_per_atom": -0.761, "structure_is_by_analogy": true}], "energy_above_that_mixture_meV_per_atom": 50}, "notes_on_the_results": {"notes": ["Through its 6 As, Sr shares faces with 2 Sr and 1 Pd, edges with 3 Sr and 5 Pd, and corners with 6 Sr (Sr–As–Sr 123 to 139°) and 15 Pd. Through its 4 As, Pd1 shares edges with 4 Sr and 4 Pd, and corners with 8 Sr and 8 Pd (Pd–As–Pd 116 to 120°). Through its 2 As, Pd2 shares an edge with 1 Pd, and corners with 8 Sr and 6 Pd (Pd–As–Pd 81 to 124°). Through its 3 As, Pd3 shares a face with 1 Sr, edges with 3 Sr and 1 Pd, and corners with 3 Sr and 8 Pd (Pd–As–Pd 107 to 124°).", "The relaxed crystal is itself among the listed phases, one from Alexandria.", "No lower state came from starting with parallel or opposed spins."]}, "run_times": {"relaxation_and_ground_state": ["The learned potential PET-MAD, first guess at the structure, which DFT may not use (20 atoms): 11 s on 4 vCPUs (AMD EPYC).", "r²SCAN single point, 10 runs (20 atoms): from 15 s (24 k-points, spin-polarised) to 2.5 min (96 k-points, spin-polarised, light settings) on 4 vCPUs, summing to 9.0 min.", "r²SCAN single point, 2 runs (20 atoms, 96 k-points, spin-polarised, light settings): 25 to 28 s each on 16 vCPUs (Intel Xeon).", "r²SCAN relaxation (20 atoms, 96 k-points, 6 steps): 76 s on 4 vCPUs (Intel Xeon 6975P-C).", "r²SCAN single point with band energies (20 atoms, 144 k-points, bands at 122 k-points): 42 s on 16 vCPUs (Intel Xeon).", "Together these used 67 vCPU-minutes."]}}